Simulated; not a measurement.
{"formula": "CeCoOs", "space_group": "Imma", "property": "plasma frequency and Fermi velocity", "method": {"name": "r²SCAN", "program": "The DFT code and BoltzTraP2 26.3.1", "known_error": "In our tests on 28 metals, its plasma frequencies missed the measured ones by 13% in the median and were mostly too high, most of all in the magnets Fe and FeSn, at 1.7 and 2.6 times the measured."}, "notes": ["BoltzTraP2 interpolated the bands from 6346 irreducible k-points. The sums over the Fermi surface are at 300 K, without spin–orbit coupling. The plasma frequency is Drude's, unscreened. All electrons are taken to have one mean free path λ, which isn't calculated. Correlations that make electrons heavier are left out.", "These are the figures of the magnetic order that is given, and can change much with that order.", "Where Ce's 4f states lie at the Fermi level, their correlation can make the real velocity and plasma frequency far lower.", "The remaining notes are on the crystal's structure and ground state.", "r²SCAN leaves the 4f electron of trivalent Ce at the Fermi level, which can make an insulator a metal. A partly filled 4f shell has several states in r²SCAN, and a calculation can end in one that is up to 0.1 eV per atom above the lowest. r²SCAN puts the magnetic metals Cr, Fe and Co too low in energy beside many of their compounds, so one that has been made can seem unstable, most of all where that element is among its competing phases.", "r²SCAN can give a metal moments that are too large, or that the real one lacks, and can choose the wrong order."], "structure": {"cell": {"a": 5.167, "b": 5.158, "c": 7.611}, "sites": [["Ce", "4e", 0, 0.25, 0.621], ["Co", "4a", 0, 0, 0], ["Os", "4c", 0.25, 0.25, 0.25]], "relaxed_in": "r²SCAN", "starting_structure": "a calculated one from the Alexandria database"}, "values": {"plasma_frequency_eV": 3.03, "rms_fermi_velocity_1e5_m_per_s": 2.35, "resistivity_times_mean_free_path_1e-16_ohm_m2": 14.3, "lowest_plasma_frequency_eV": 2.33, "highest_plasma_frequency_eV": 3.92, "resistivity_times_mean_free_path_along_best_axis_1e-16_ohm_m2": 9.77, "resistivity_times_mean_free_path_along_worst_axis_1e-16_ohm_m2": 21.3, "spin_polarisation_of_current_percent": 34}, "ground_state": {"method": "r²SCAN", "program": "dft", "energy_above_hull_meV_per_atom": 18, "magnetic_order": "ferrimagnetic"}, "notes_on_the_results": {"notes": ["The plasma frequency is 3.92 eV along a, 2.60 along b and 2.33 along c, with a root mean square of 3.03.", "The resistivity times λ is 9.77 × 10⁻¹⁶ Ω m² along a, 16.7 along b and 21.3 along c, with a harmonic mean of 14.3.", "The mean plasma frequency is 2.48 eV for the majority spin and 1.74 eV for the minority spin, which add in squares. In these sums the two spins have 0.36 and 0.71 states per eV and atom, with root-mean-square velocities of 3.32 and 1.65 × 10⁵ m/s. With one relaxation time, the current's spin polarisation is 34%, in favour of the majority spin."]}, "run_times": {"this_property": ["r²SCAN single point with band energies, 20 runs (6 atoms, 10×10×10 k-mesh, spin-polarised): from 11 s (bands at 432 k-points) to 1.9 min (bands at 298 k-points) on 16 vCPUs, summing to 11 min.", "BoltzTraP2, band interpolation and Boltzmann transport, 4 runs (6 atoms, 19 bands): from 11 s (125 irreducible k-points) to 36 s (2,197 irreducible k-points) on 4 vCPUs (Intel Xeon), summing to 70 s.", "BoltzTraP2, band interpolation and Boltzmann transport (6 atoms, 19 bands, 6,346 irreducible k-points): 4.4 min on 32 vCPUs (AMD EPYC).", "Together these used 5.3 vCPU-hours."]}}